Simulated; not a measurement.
{"formula": "CdGeAs2", "space_group": "I-42d", "property": "a first look at the mean thermal expansion and, from orthorhombic up, each axis's", "method": {"name": "quasi-harmonic phonons in a learned potential, starting from the crystal as relaxed in r²SCAN+rVV10", "program": "the learned potential PET-OMat", "settings": {"potential": "PET-OMat"}, "run_in": "PET-OMat", "by_quantity": ["Grüneisen parameter: PET-OMat, quasi-harmonic to first order, on a structure that the potential relaxed and DFT didn't, at 300 K", "heat capacity: PET-OMat, quasi-harmonic to first order, at constant pressure, on a structure that the potential relaxed and DFT didn't, at 300 K", "linear thermal expansion: PET-OMat, quasi-harmonic to first order, on a structure that the potential relaxed and DFT didn't, at 300 K; a mean over directions"], "in_general": "The potential, not DFT, relaxes the crystal, whose phonons are calculated with it pulled and pushed. Grüneisen's relation gives the expansion, at the volume of 0 K. A potential's phonons can change erratically with strain. Which axis expands most is often wrong. The potential gives the forces and stresses. Our own scripts relax the crystal and take its compliance and force constants by finite differences, phonopy interpolates those, and the scripts sum over the modes.", "caveats": ["This first-order formula was chosen here over the full quasi-harmonic one because it matched measured expansions better, and this crystal may have been among those compared."]}, "caution": "Some of these results are doubtful; see the notes after them.", "structure": {"cell": {"a": 5.956, "c": 11.243}, "sites": [["Cd", "4a", 0, 0, 0], ["Ge", "4b", 0, 0, 0.5], ["As", "8d", 0.2784, 0.25, 0.125]], "relaxed_in": "r²SCAN+rVV10", "starting_structure": "a calculated one from the Materials Project"}, "values": {"mean_linear_thermal_expansion_at_300_K_by_a_learned_potential_in_10⁻⁶/K": 10.6, "mean_linear_thermal_expansion_from_300_to_1000_K_by_a_learned_potential_in_10⁻⁶/K": null, "mean_Grüneisen_parameter_at_300_K_by_a_learned_potential": 1.08, "thermal_pressure_coefficient_at_300_K_by_a_learned_potential_in_MPa/K": 1.61, "Reuss_bulk_modulus_at_300_K_by_a_learned_potential_in_GPa": null, "heat_capacity_at_constant_pressure_at_300_K_by_a_learned_potential_in_J/(K·mol_of_atoms)": 24.0, "thermal_expansion_along_a_at_300_K_by_a_learned_potential_in_10⁻⁶/K": -5.5, "thermal_expansion_along_b_at_300_K_by_a_learned_potential_in_10⁻⁶/K": -5.5, "thermal_expansion_along_c_at_300_K_by_a_learned_potential_in_10⁻⁶/K": 42.7}, "notes_on_the_results": {"notes": ["Thermal expansion, quasi-harmonic to first order, in the learned potential PET-OMat, which learned PBE. The potential itself relaxed the crystal, to 26.42 Å³ per atom, and every value here is for that structure, which DFT didn't relax. The phonons are on a dense mesh, with the crystal pulled and pushed a little. The axes are those of its cell in I-42d, with a = 6.07 and c = 11.46 Å. The values along them are very unsure: the length of our pulls alone can part two equivalent directions by 10 × 10⁻⁶/K, as it did when hcp Zr was treated as orthorhombic. It leaves out electrons, spins, defects, melting and other changes of phase, and any anharmonicity beyond the modes' shift with strain.", "At 300 K the mean linear coefficient is 10.6 × 10⁻⁶/K: −5.5 across c and 42.7 along c. The mean coefficient is 6.5 at 100 K, 9.7 at 200 K and 10.9 at 400 K. By 500 K its length along an axis has changed by over 1.7%, beyond which this first-order theory isn't trusted. At face value, and if the crystal stays solid, it gives an average of 11.1 from 300 to 1000 K, which isn't counted as a result. The modes and the stiffness are kept as at 0 K, so a real crystal's coefficient usually rises further when hot.", "At 300 K the coefficient is the mean Grüneisen parameter, 1.08, times the heat capacity, 1.49 J/(K cm³), over three times the bulk modulus, 50.7 GPa by Reuss's bound, all at the volume that zero-point motion gives at 0 K. The first two multiply to the thermal pressure coefficient, by which the pressure rises at fixed volume: 1.61 MPa/K.", "The lowest third of the modes, at 54 cm⁻¹ on average and with 46% of their kinetic energy on Cd, have a Grüneisen parameter of 0.15, and add 0.5 × 10⁻⁶/K to the mean coefficient. For the middle third (152 cm⁻¹, 59% on As) those are 1.58 and 5.1, and for the highest (227 cm⁻¹, 56% on As) 1.58 and 4.9.", "If the cell were held, the thermal pressure would grow by 1.04 across c and 2.50 along c, in MPa/K. The compliances that turn that into strain, at the volume of 0 K, are S₁₁ + S₁₂ = 14.1, S₁₃ = −8.06 and S₃₃ = 23.8 per TPa.", "Zero-point motion changes the static crystal's volume by +0.45%, and warming to 300 K by a further +0.64%. The bulk modulus, 50.1 GPa in the static crystal, rises with that, where a crystal's usually falls. So the 51.7 GPa that it comes to when warm isn't counted as a result, and the coefficients, which are divided by it, are less sure. The heat capacity at 300 K is 23.7 J/(K·mol of atoms) at constant volume, and 24.0 at constant pressure."], "on_the_method": {"caveats": ["The phonons are on a dense mesh, with the crystal pulled and pushed a little. The axes are those of its cell in I-42d, with a = 6.07 and c = 11.46 Å. The values along them are very unsure: the length of our pulls alone can part two equivalent directions by 10 × 10⁻⁶/K, as it did when hcp Zr was treated as orthorhombic. It leaves out electrons, spins, defects, melting and other changes of phase, and any anharmonicity beyond the modes' shift with strain."]}}, "run_times": {"this_calculation": ["The learned potential PET-OMat, relaxation (8 atoms): 14 s on 4 vCPUs (AMD EPYC).", "The learned potential PET-OMat, relaxation, and quasi-harmonic phonons in supercells (8-atom unit cell): 1.9 min on 4 vCPUs (AMD EPYC).", "Together these used 8.5 vCPU-minutes."]}}